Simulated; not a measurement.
{"formula": "Pt2SnO6", "space_group": "C2/m", "property": "spin–orbit splittings at the band edges", "method": {"name": "r²SCAN with spin–orbit coupling", "program": "dft", "known_error": "In our tests on 11 semiconductors with no atom heavier than tellurium, r²SCAN's split-off energies were typically 5% under the measured ones (in Carrier and Wei, arXiv:cond-mat/0403409), while its gaps are usually too narrow, and its spin splittings have had only one test against measurement (Sakano et al., arXiv:1205.3005)."}, "notes": ["The bands, and so the gap, were made self-consistent with spin–orbit coupling, with no atom moved.", "The crystal has an inversion, which with time reversal keeps every level twofold, so no band's spins are split.", "Coordinates of k are in the reciprocal axes of the conventional cell.", "The remaining notes are on the crystal's structure and ground state.", "In our tests on compounds of Rh, Ir, Pd, Pt or Au with oxygen or a halogen, the gap in r²SCAN+rVV10 was typically 30 to 50% narrower than HSE06's, which may itself be too wide."], "values": {"r²SCAN_gap_without_the_coupling_eV": 1.93, "r²SCAN_gap_with_the_coupling_eV": 1.94, "valence_top_at": "near k = (0.65, 0.02, 0.13)", "conduction_bottom_at": "Γ", "valence_spin_splitting_meV": 0, "valence_spin_splitting_coefficient_α_eV_Å": 0, "conduction_spin_splitting_meV": 0, "conduction_spin_splitting_coefficient_α_eV_Å": 0}, "structure": {"cell": {"a": 12.331, "b": 3.149, "c": 5.572, "beta": 92}, "sites": [["Pt", "4i", 0.3331, 0, 0.6625], ["Sn", "2a", 0, 0, 0], ["O", "4i", 0.1658, 0, 0.1089], ["O", "4i", 0.1727, 0, 0.57], ["O", "4i", 0.4928, 0, 0.7556]], "relaxed_in": "r²SCAN+rVV10", "starting_structure": "a calculated one from the Alexandria database"}, "ground_state": {"method": "r²SCAN+rVV10", "program": "dft", "energy_above_hull_meV_per_atom": 116, "magnetic_order": "none"}, "notes_on_the_results": {"notes": ["Without the coupling, neither edge is a threefold level that lies clear of the other bands, so no split-off energy is given."]}, "run_times": {"this_property": ["r²SCAN single point, 2 runs (9 atoms): 9 s (80 k-points) and 14 s (360 k-points) on 4 vCPUs (AMD EPYC).", "r²SCAN single point with band energies, 2 runs (9 atoms, 80 k-points): 10 s (bands at 29 k-points) and 12 s (bands at 139 k-points) on 4 vCPUs (AMD EPYC).", "r²SCAN+SOC single point with band energies (9 atoms, 80 k-points, with a search for the band edges over many further k-points): 9 s on 16 vCPUs (AMD EPYC).", "Together these used 5.4 vCPU-minutes."]}}